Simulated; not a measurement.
{"formula": "Na3PuI6", "space_group": "C2", "property": "band gap", "method": {"name": "HSE06, without phonons or spin–orbit coupling", "program": "dft", "known_error": "We have no test on such magnets, and in our tests on four magnetic dioxides of actinides HSE06 missed the measured gap by 0.3 eV on average."}, "notes": ["Whether the gap is direct is judged in the zone of the magnetic cell, which is twice as large as the crystal's primitive cell and folds its bands.", "Spin–orbit coupling, which is left out, splits a partly filled f shell, and may change this gap markedly.", "The remaining notes are on the crystal's structure and ground state.", "A partly filled 5f shell has several states in r²SCAN, and a calculation can end in one that is up to 0.1 eV per atom above the lowest, with another gap and another ranking of the magnetic orders.", "r²SCAN puts the filled 5f levels of plutonium too high and the empty ones too low, so the real gap may be much wider than r²SCAN's, as it was by 1.5 to 2 eV in our tests of three dioxides.", "r²SCAN+rVV10 can choose the wrong magnetic order, or give one to a crystal that really has none."], "caution": "The crystal's structure or ground state is in some doubt; see the notes after the results.", "structure": {"cell": {"a": 7.793, "b": 13.475, "c": 7.722, "beta": 109.94}, "sites": [["Na", "2a", 0, 0, 0], ["Na", "2a", 0, 0.3352, 0], ["Na", "2b", 0, 0.8363, 0.5], ["Pu", "2a", 0, 0.667, 0], ["I", "4c", 0.2466, 0.8298, 0.2502], ["I", "4c", 0.2426, 0.6679, 0.7545], ["I", "4c", 0.2472, 0.5049, 0.2492]], "relaxed_in": "r²SCAN+rVV10", "starting_structure": "a calculated one, made by putting other elements into a structure from the Materials Project or the Crystallography Open Database and relaxing it with the learned potential PET-OMat"}, "values": {"band_gap_eV": 2.96, "gap_type": "indirect", "least_direct_gap_eV": 3.0, "band_gap_with_spin_orbit_eV": null}, "ground_state": {"method": "r²SCAN+rVV10", "program": "dft", "energy_above_hull_meV_per_atom": 9, "band_gap_eV": 1.08, "band_gap_with_spin_orbit_eV": 0.93, "magnetic_order": "antiferromagnetic"}, "notes_on_the_results": {"notes": ["HSE06 with spin–orbit coupling isn't set up here for magnets. The change that the coupling makes in r²SCAN+rVV10 would leave a gap of 2.81 eV, but what it does to this partly filled shell there needn't hold in HSE06.", "The remaining notes are on the crystal's structure and ground state.", "The ground state's moments on plutonium are the spins alone, without the orbital moments that spin–orbit coupling brings. The real moments on plutonium, and their order, may be quite different, or they may vanish.", "The ground state's band edges weren't searched for again with spin–orbit coupling, so its gap with that may be too wide."]}, "run_times": {"this_property": ["HSE06 single point with band energies, 2 runs (20 atoms, 12 k-points, bands at 7 k-points, spin-polarised): 24 to 63 min each on 32 vCPUs (Intel Xeon).", "PBEsol+U single point, 2 runs (20 atoms, 4 k-points, spin-polarised): 57 s to 8.9 min each on 4 vCPUs (Intel Xeon).", "PBEsol+U search for the lowest filling of the orbitals (20 atoms, 4 k-points, spin-polarised, light settings): 14 min on 4 vCPUs (Intel Xeon).", "Together these used 48 vCPU-hours."]}}